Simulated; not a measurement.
{"formula": "MgIn2N2", "space_group": "R-3m", "property": "lattice thermal conductivity", "of": {"temperature_K": 600}, "method": {"name": "the phonons' Boltzmann equation with three-phonon, four-phonon and isotope scattering, and wave-like tunnelling between branches, on forces from r²SCAN", "program": "The DFT code, phono3py 4.13 and FourPhonon 1.3, with our own scripts for the force constants", "known_error": "In our test of r²SCAN near 300 K on 7 crystals with such strongly damped phonons, it was typically a factor of 1.4 from the measured value, and mostly too low."}, "notes": ["The crystal is taken as perfectly ordered, and any mixing of its elements on one kind of site, as in a solid solution, would usually lower the conductivity, and greatly if their masses differ widely.", "The conductivity is a mean over directions, for the perfect lattice as it is at 0 K, whether or not that survives to this temperature.", "The force constants were fitted to the forces in 114 randomly displaced supercells, with Born charges found by perturbation theory with r²SCAN.", "The strongest bonds set the cubic forces' share, which says little of a loosely held atom.", "The carriers' medians are weighted by the heat that each mode carries, and that of the free path needn't be the product of the other two. These medians follow whichever modes still carry the heat, so more scattering can raise them.", "Branches are counted from the lowest at each wavevector.", "The phonons' mesh has 2,601 wavevectors, and a listed mode's share of the heat is that of all its equivalent wavevectors together. The modes nearest Γ also stand for the longer waves that the mesh misses, so their shares, and those of the lowest frequencies, depend on the mesh.", "Tunnelling between branches is in the conductivity, and is left out of the shares of the heat and of the medians.", "The grains' walls are taken to scatter every phonon. The values by axis within one grain have the bulk crystal's tunnelling.", "Wavevectors q are in the reciprocal axes of the conventional cell."], "caution": "Some of these results are doubtful; see the notes after them.", "structure": {"cell": {"a": 3.305, "c": 23.084}, "sites": [["Mg", "3a", 0, 0, 0], ["In", "6c", 0, 0, 0.4391], ["N", "6c", 0, 0, 0.2769]], "relaxed_in": "r²SCAN", "starting_structure": "a calculated one from the Alexandria database"}, "values": {"conductivity_W_per_m_K": 4.4, "conductivity_by_axis_W_per_m_K": {"a": 4.5, "b": 4.5, "c": 4.2}, "isotopically_pure_conductivity_W_per_m_K": 4.4, "conductivity_in_100_nm_grains_W_per_m_K": 3.2, "conductivity_by_axis_within_one_100_nm_grain_W_per_m_K": {"a": 3.7, "b": 3.7, "c": 2.4}, "frequency_below_which_heat_is_carried_in_100_nm_grains_cm-1": {"50%": 94, "90%": 172}, "percent_of_heat_by_the_lowest_three_branches_in_100_nm_grains": 60, "lattice_thermal_diffusivity_mm2_per_s": 1.6, "isochoric_heat_capacity_MJ_per_m3_K": 2.71, "heat_carriers": {"median_free_path_nm": 15, "median_speed_km_per_s": 2.8, "median_lifetime_ps": 4.9, "percent_of_heat_capacity_that_carries_half_the_heat": 1.2}, "frequency_below_which_heat_is_carried_cm-1": {"50%": 69, "90%": 159}, "percent_of_heat_by_frequency_cm-1": {"0 to 25": 7, "25 to 50": 30, "50 to 75": 14, "75 to 100": 13, "100 to 125": 13, "125 to 150": 10, "150 to 175": 6, "175 to 200": 1, "200 to 225": 1, "225 to 250": 1, "over 250": 4}, "percent_of_heat_by_branch": {"1": 16, "2": 29, "3": 24, "4": 9, "5": 12, "6": 2, "7 to 15": 6}, "modes_that_carry_the_most_heat": [{"branch": 3, "at": "q = (0, 0, 1/3)", "equivalent_wavevectors": 2, "frequency_cm-1": 31, "speed_km_per_s": 6.3, "lifetime_ps": 89, "percent_of_heat": 5.3}, {"branch": 2, "at": "q = (1/17, 0, 1/3)", "equivalent_wavevectors": 6, "frequency_cm-1": 31, "speed_km_per_s": 3.9, "lifetime_ps": 50, "percent_of_heat": 4.0}, {"branch": 3, "at": "q = (0, 1/17, 1/3)", "equivalent_wavevectors": 6, "frequency_cm-1": 45, "speed_km_per_s": 5.1, "lifetime_ps": 23, "percent_of_heat": 3.1}, {"branch": 3, "at": "q = (1/17, 0, 0)", "equivalent_wavevectors": 6, "frequency_cm-1": 39, "speed_km_per_s": 5.6, "lifetime_ps": 14, "percent_of_heat": 2.9}, {"branch": 1, "at": "q = (1/17, 0, 0)", "equivalent_wavevectors": 6, "frequency_cm-1": 18, "speed_km_per_s": 2.7, "lifetime_ps": 46, "percent_of_heat": 2.1}, {"branch": 2, "at": "q = (0, 1/17, 1/3)", "equivalent_wavevectors": 6, "frequency_cm-1": 31, "speed_km_per_s": 4.0, "lifetime_ps": 24, "percent_of_heat": 2.0}, {"branch": 1, "at": "q = (0, 0, 1/3)", "equivalent_wavevectors": 2, "frequency_cm-1": 13, "speed_km_per_s": 2.6, "lifetime_ps": 140, "percent_of_heat": 1.4}, {"branch": 2, "at": "q = (0, 0, 1/3)", "equivalent_wavevectors": 2, "frequency_cm-1": 13, "speed_km_per_s": 2.6, "lifetime_ps": 140, "percent_of_heat": 1.4}], "heat_capacity_weighted_anharmonic_linewidth_percent_of_frequency": 6.6, "cubic_forces_at_classical_thermal_displacements_percent_of_harmonic": 25, "four_phonon_percent_of_heat_carrying_phonons_scattering": 14, "tunnelling_percent_of_conductivity": 6}, "ground_state": {"method": "r²SCAN", "program": "dft", "energy_above_hull_meV_per_atom": 12, "magnetic_order": "none"}, "notes_on_the_results": {"notes": ["The conductivity would be 15% higher without four-phonon scattering, and 1% lower in the relaxation-time approximation.", "Our own correction for the longest sound waves, which phono3py's mesh samples poorly, gives 9% of the conductivity.", "Tunnelling isn't calculated again for the mean values without four-phonon scattering, with one isotope of each element and in grains, but is held at 0.27 W/(m K).", "By the fitted force constants, the lowest optical mode at Γ is 78 cm⁻¹, moving the atoms mostly perpendicular to c, with 94% of its kinetic energy on In; and the lowest mode of the waves that double the cell, at q = (0, 0, 3/2), is 43 cm⁻¹, moving the atoms mostly perpendicular to c, with 82% of its kinetic energy on In.", "At 600 K its phonons are strongly damped. Heat then also shifts their frequencies, which is left out, and can change the value by a third or more.", "A separate calculation of its harmonic spectrum, by frozen waves, found no imaginary mode at its own wavevectors.", "The remaining notes are on the crystal's structure and ground state.", "At its size, the gap in r²SCAN is typically 20 to 40% too narrow, by our tests, and can be under half the real one."]}, "run_times": {"this_property": ["Drawing of randomly displaced supercells: 2 s on 4 vCPUs (Intel Xeon).", "r²SCAN single point, 114 runs: from 6 s (20 atoms, 30 k-points) to 38 s (30 atoms, 12 k-points) on 4 vCPUs, summing to 25 min.", "r²SCAN single point, 4 runs (30 atoms, 36 k-points): 10 to 15 s each on 16 vCPUs, summing to 49 s.", "r²SCAN DFPT permittivity and Born charges with their ground state (5 atoms, 675 k-points, further k-points of its own for the field's response): 13 s on 16 vCPUs (AMD EPYC).", "phono3py and FourPhonon, phonon Boltzmann transport with three-phonon scattering and randomly sampled four-phonon processes, after a fit of force constants to given forces (5 atoms, 2,601 three-phonon q-points): 3.6 min on 16 vCPUs (Intel Xeon).", "Together these used 2.9 vCPU-hours."]}}